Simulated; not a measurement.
{"series": "Loss of NMe2 from B(NMe2)ₙ as a radical, in the gas", "what_changes": "the number of ligands, n", "about": "These values are gathered from the members' own records, and the series may have further members that aren't given here. A pair of members is compared in the methods that have both. The methods disagree on it if two put it in opposite orders, each by more than any stated margin, and it's otherwise too close to tell if one is within that margin. Signs are counted likewise. A percentage is null where the mean size is within the margin. Agreement between methods doesn't show that they're right.", "quantities": [{"quantity": "the reaction's enthalpy at 298 K, in kJ/mol", "methods_and_checks": ["Single points, in Gaussian bases, on PBE0-D3(BJ) structures, with shared vibrational and spin–orbit terms. CCSD(T) is in a triple-zeta basis, with MP2's correction to quadruple zeta. A member may never have been made. The check that follows covers only the members that are marked as within it. On 36 measured main-group bond enthalpies (nearly all to H, halogens or alkyls, and none of them to Ga or In), ωB97M-V is off by a mean of 10 kJ/mol (3.1%), and passes the marks that were set beforehand."], "members": [{"member": "B(NMe2)2", "ωB97M-V": 310.1, "PBE0-D3(BJ)": 339.8, "r²SCAN-D4": 335.5, "ωB97M(2)": 324.9, "CCSD(T)": 314.7}, {"member": "B(NMe2)", "ωB97M-V": 512.9, "PBE0-D3(BJ)": 498.8, "r²SCAN-D4": 485.7, "ωB97M(2)": 512.5, "CCSD(T)": 496.3}], "agreement": {"margin": 4.0, "all methods": {"on_each_member's_sign": {"agree": 2, "disagree": 0}, "on_each_pair's_order": {"agree": 1, "disagree": 0}}, "PBE0-D3(BJ) against ωB97M-V": {"on_each_member's_sign": {"agree": 2, "disagree": 0}, "on_each_pair's_order": {"agree": 1, "disagree": 0}, "mean_difference": 7.8, "mean_absolute_difference_as_percent_of_the_mean_size": 5.3, "mean_absolute_difference_in_changes_between_members_as_percent_of_their_mean_size": 21.6}, "r²SCAN-D4 against ωB97M-V": {"on_each_member's_sign": {"agree": 2, "disagree": 0}, "on_each_pair's_order": {"agree": 1, "disagree": 0}, "mean_difference": -0.9, "mean_absolute_difference_as_percent_of_the_mean_size": 6.4, "mean_absolute_difference_in_changes_between_members_as_percent_of_their_mean_size": 25.9}, "ωB97M(2) against ωB97M-V": {"on_each_member's_sign": {"agree": 2, "disagree": 0}, "on_each_pair's_order": {"agree": 1, "disagree": 0}, "mean_difference": 7.2, "mean_absolute_difference_as_percent_of_the_mean_size": 1.8, "mean_absolute_difference_in_changes_between_members_as_percent_of_their_mean_size": 7.5}, "CCSD(T) against ωB97M-V": {"on_each_member's_sign": {"agree": 2, "disagree": 0}, "on_each_pair's_order": {"agree": 1, "disagree": 0}, "mean_difference": -6.0, "mean_absolute_difference_as_percent_of_the_mean_size": 2.6, "mean_absolute_difference_in_changes_between_members_as_percent_of_their_mean_size": 10.5}}}, {"quantity": "the length of the bond that breaks, in Å", "methods_and_checks": ["Relaxed in PBE0-D3(BJ), in the DFT code. On 33 measured gas-phase bond lengths, PBE0-D3(BJ) is off by a mean of 0.009 Å (0.5%), and passes the marks that were set beforehand."], "members": [{"member": "B(NMe2)2", "PBE0-D3(BJ)": 1.402}, {"member": "B(NMe2)", "PBE0-D3(BJ)": 1.371}]}]}